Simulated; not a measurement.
{"formula": "EuIrGe3", "space_group": "I4mm", "property": "relaxed structure and ground state", "method": {"name": "B3LYP", "program": "dft", "in_general": "The crystal is relaxed with density functional theory in a plane-wave PAW code, using B3LYP, a hybrid functional that was fitted to molecules, with a fifth of exact exchange, with spin. DFT starts from a learned potential's guess (PET-MAD or PET-OMat) where that lies near the starting structure, and from the starting structure too where the guess goes far. A few collinear magnetic orders are tried wherever a moment survives, and the relaxation keeps the starting symmetry unless such an order lowers it. All this is at 0 K, for perfectly ordered crystals, without zero-point energy, spin–orbit coupling, a Hubbard U or long-range dispersion forces. Here r²SCAN relaxes each crystal first and searches its magnetic orders. B3LYP then relaxes it again on a coarser k-mesh, and its energy is corrected to the usual mesh by the change that r²SCAN shows between the two. In HSE06, where we tested it, that leaves an error of about 2 meV per atom in an insulator, and up to 20 in a metal. Where both functionals give a crystal no moments and a gap of over 0.15 eV, and r²SCAN shows that the coarser mesh displaces its structure, that is corrected in the same way."}, "notes": ["Eu's 4f electrons are in the valence. Functionals often place such levels poorly, and we haven't tested B3LYP on them.", "B3LYP began from r²SCAN's result, and ran on a coarser k-mesh. Its energy is corrected to the usual mesh by the change that r²SCAN shows between the two, which in a metal leaves it uncertain by 5 to 20 meV per atom."], "structure": {"cell": {"a": 4.533, "c": 10.189}, "sites": [["Eu", "2a", 0, 0, 0], ["Ir", "2a", 0, 0, 0.3477], ["Ge", "2a", 0, 0, 0.5838], ["Ge", "4b", 0, 0.5, 0.2455]], "relaxed_in": "B3LYP", "starting_structure": "a calculated one from the Materials Project", "before_relaxation": {"space_group": "I4mm", "cell": {"a": 4.472, "c": 10.135}, "sites": [["Eu", "2a", 0, 0, 0], ["Ir", "2a", 0, 0, 0.3474], ["Ge", "2a", 0, 0, 0.584], ["Ge", "4b", 0, 0.5, 0.2447]]}}, "values": {"volume_Å3_per_atom": 20.94, "density_g_per_cm3": 8.92, "formation_energy_eV_per_atom": -0.556, "band_gap_eV": 0.0, "magnetic_order": "ferromagnetic", "net_spin_moment_μB_per_formula_unit": 6.94, "largest_atomic_spin_moment_μB": 6.89}, "notes_on_the_results": {"notes": ["Relaxed EuIrGe₃: space group I4mm, 5 atoms in the primitive cell, 20.94 Å³ per atom, 8.92 g/cm³", "Neighbours: Eu has 12 Ge (4 at 3.32, 4 at 3.38 and 4 at 3.44 Å) and 5 Ir (1 at 3.54 and 4 at 3.56 Å). Ir has 5 Ge (1 at 2.41 and 4 at 2.49 Å) and 5 Eu (1 at 3.54 and 4 at 3.56 Å). Ge1 has 1 Ir at 2.41 Å, 4 Ge at 2.80 Å and 4 Eu at 3.32 Å. Ge2 has 2 Ir at 2.49 Å (131° apart), 2 Ge at 2.80 Å and 4 Eu (2 at 3.38 and 2 at 3.44 Å) [4 more Ge at 3.21 Å].", "Formation energy: −0.556 eV per atom, from distorted bcc Eu (space group Cmme, antiferromagnetic in the lowest state that our search found in B3LYP), fcc Ir (space group Fm-3m) and Ge (space group Fd-3m).", "Magnetism: undecided, since B3LYP can't rank its best parallel and opposed orders. The results here are for the one that is ferromagnetic, with a net moment of 6.94 μB per formula unit (μ₀M = 0.772 T). The moments within atomic spheres, whose radii are about 0.4 of each atom's shortest bond and so grow with it, are Eu 6.89 μB. r²SCAN searched the magnetic orders from four collinear starts, and its best with opposed spins was then relaxed in B3LYP too. In B3LYP that lies 2.9 meV per Eu above parallel spins, give or take 100 on these k-meshes, which is too little to rank them. In r²SCAN itself, the best order with opposed spins lies 8.2 meV per Eu below parallel spins.", "r²SCAN had relaxed the crystal to 19.70 Å³ per atom.", "Band gap (B3LYP): none, so it is a metal."]}, "run_times": {"this_calculation": ["r²SCAN single point, 12 runs (spin-polarised): from 8 s (5 atoms, 5×5×5 k-mesh) to 43 s (10 atoms, 216 k-points, light settings) on 4 vCPUs, summing to 4.3 min.", "r²SCAN single point, 3 runs (10 atoms, spin-polarised): from 32 s (512 k-points) to 38 s (480 k-points) on 16 vCPUs, summing to 1.8 min.", "r²SCAN relaxation (5 atoms, 400 k-points, spin-polarised, 6 steps): 29 s on 4 vCPUs (AMD EPYC).", "B3LYP single point, 4 runs (spin-polarised): from 58 s (5 atoms, 128 k-points) to 5.5 min (10 atoms, 64 k-points) on 16 vCPUs, summing to 13 min.", "PBEsol+U single point, 4 runs (spin-polarised): from 5 s to 8 s (both of those: 10 atoms, 16 k-points) on 4 vCPUs (Intel Xeon), summing to 24 s.", "PBEsol+U search for the lowest filling of the orbitals, 2 runs (spin-polarised, light settings): 10 s (5 atoms, 32 k-points) and 29 s (10 atoms, 16 k-points) on 4 vCPUs (Intel Xeon).", "B3LYP relaxation, 2 runs (spin-polarised, 5 steps): 3.6 min (5 atoms, 128 k-points) and 17 min (10 atoms, 64 k-points) on 16 vCPUs (AMD EPYC).", "Together these used 9.8 vCPU-hours."]}}